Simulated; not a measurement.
{"material": "ZrO2 with Ge on 6.25% of the cation sites, with the dopants filling adjacent cation planes in turn, normal to the polar phase's b axis, stress-free", "series": ["ZrO2 with 2 Ge on cation sites, in a cell of 32 formula units, stress-free: the dopants' arrangement changes", "ZrO2 with 2 X on cation sites, in a cell of 32 formula units, with the dopants filling adjacent cation planes in turn, normal to the polar phase's b axis, stress-free: the element X changes", "ZrO2 with n Ge on cation sites, in a cell of 32 formula units, with the dopants filling adjacent cation planes in turn, normal to the polar phase's b axis, stress-free: the number n changes"], "method": "Plane-wave PAW DFT in our DFT code, with static nuclei, in a neutral periodic cell of 32 formula units, Zr30Ge2O64. Structures were searched with the learned potential PET-MAD, which also proposed the steps, and relaxed on r²SCAN+rVV10's forces at the k-point (¼, ¼, ¼). Values in r²SCAN, PBEsol and LDA are each relaxed again in that functional, on its own lattice, and HSE06's are single points on the r²SCAN+rVV10 structures. Energies, gaps and charges are taken on four k-points that include Γ, after a search for lower electronic states, which also tries spin in the main method, and in the others if the gap is narrow. A gap is between the last filled and the first empty level there, a defect's included. The smooth cutoff is centred at 570 eV, or 510 eV in HSE06. The cell's edges are free and its angles held. The polar phase's long axis is a, its polar and spacer layers alternate along b, and its polar axis is c. Space groups are those of the pure oxides. The starting state was tested for a plateau by relaxing its atoms further, towards 0.001 eV/Å, and then its cell if they moved, and any fall of over 0.5 meV per formula unit was kept. The reversed states and any minimum on a route weren't tested so. Coordinations are Hoppe's effective ones, with their weighted bond lengths. The dopants' and vacancies' sites aren't searched again in the reversed state, so it can differ in energy. Uniform reversal is a climbing elastic band on which the rows of anions along c are held in step, as is the ions' net shift along a and b. The atoms are otherwise free. A barrier is its top over the starting state. That top wasn't tested for a second unstable direction, so a lower way may lie beside it. The polarisation is half the charge that a reversal moves along c, by Berry phases. Those phases, and the images' and the reversed state's energies, are at (¼, ¼, ¼). The steepest slope is the field along c at which the band's own path would run downhill throughout. Nothing is relaxed in a field, so it only estimates the intrinsic coercive field. Real films switch by nuclei and moving walls, at lower fields. The free path holds no atoms, and its barrier depends on the cell's size. It was searched with PET-MAD, on which its way between the saddles rests. The other methods have only the saddle that is highest in the main one.", "known_errors": ["The checks against measurements give mean differences, for r²SCAN+rVV10 unless another method is named. Our marks were set beforehand. A value's is in brackets, and changes between compositions or stresses have to be within 50% of their size, with 80% going the right way.", "The polarisation by the tetragonal route, against spontaneous ones inferred from Y-doped HfO2 films: 12% off on 3 values (mark 20%). This met our marks.", "That polarisation, against √3 times the remanent one of (111) HfO2 films with Ce, Y or Zr: 2.1 times as large on 5 values (mark 20%); the changes are 46% off; 2 of 2 go the right way. This missed our marks. A remanent value counts only the part of a film that is polar and switches.", "The steepest slope of a uniform reversal's energy against its polarisation, on the route where it's least, against the coercive fields along c of (111) HfO2 films with Ce, Y or Zr: 7.7 times as large on 5 values (mark 50%). This missed our marks. Films switch by nuclei and moving walls.", "Barriers have no measured values. Other dopants weren't checked, nor the effects of vacancies or strain.", "VASP's r²SCAN+rVV10 differs by 4% on 22 barriers (of 74 meV per formula unit on average).", "In undoped crystals, on 24 barriers (of 106 meV per formula unit on average), the differences from the RPA are 5% for r²SCAN+rVV10, 7% for r²SCAN, 5% for PBEsol, 9% for LDA and 12% for HSE06.", "The free path is searched twice, the second time harder, and the lower sound one is kept. ", "Our DFT code warns that the Berry phases' mesh is coarse, but 2×2×4 k-points changed 15 polarisations by 0.3% at most.", "Another quasi-random arrangement of the dopants changed 48 uniform barriers by 11% on average, and 37 meV per formula unit at most."], "doubts": ["Some of these results are doubtful; see the notes after them."], "starting_state": {"r²SCAN+rVV10": {"a_b_c_A": [5.285, 5.052, 5.075], "volume_per_cation_site_A3": 33.87, "by_element": {"Ge": {"coordination": 4.8, "bond_A": 1.867, "bader_charge_e": 2.5}, "Zr": {"coordination": 6.5, "bond_A": 2.135, "bader_charge_e": 2.69}, "O": {"coordination": 3.1, "bond_A": 2.109, "bader_charge_e": -1.34}}, "mean_anion_shifts_from_fluorite_A": {"tetragonal_along_a": 0.377, "polar_along_c": 0.227, "antipolar_along_c": 0.227}}, "gap_eV": {"r²SCAN+rVV10": 4.42, "HSE06": 5.55}}, "uniform_reversal": {"by the tetragonal structure": {"motion": "The threefold oxygens go back through their fluorite sites, and the same layers end polar.", "barrier_meV_per_formula_unit": {"r²SCAN+rVV10": 2.1, "r²SCAN": 1.1, "PBEsol": 4.4, "LDA": 3.9, "HSE06": 1.7}, "polarisation_uC_per_cm2": {"r²SCAN+rVV10": 42.1, "r²SCAN": 39.3, "PBEsol": 44.2, "LDA": 46.4}, "steepest_slope_as_a_field_there_and_back_MV_per_cm": {"r²SCAN+rVV10": [10.6, 10.5], "r²SCAN": [9.1, 8.9], "PBEsol": [10.0, 10.0], "LDA": [13.5, 13.4]}, "reversed_state's_energy_meV_per_formula_unit": {"r²SCAN+rVV10": 0.4, "r²SCAN": 0.4, "PBEsol": 0.4, "LDA": 0.5}, "r²SCAN+rVV10": {"tetragonal_minimum": "yes", "note": "A structure on the way lies below both polar states, so they're only metastable against it.", "anions'_mean_travel_against_the_cations_A": 0.456, "effective_charge_of_an_anion_over_that_travel_e": -1.95, "images": {"charge_switched_uC_per_cm2": [0.0, 7.4, 12.0, 18.3, 25.1, 32.8, 41.9, 51.1, 58.9, 66.1, 75.1, 78.8, 84.3], "energy_meV_per_formula_unit": [0.0, 1.9, 0.7, -6.6, -20.5, -36.5, -44.6, -36.4, -20.1, -5.4, 2.4, 1.8, 0.4], "largest_force_left_eV_per_A": 0.03}}, "top": {"r²SCAN+rVV10": {"a_b_c_A": [5.274, 5.064, 5.079], "volume_per_cation_site_A3": 33.91, "by_element": {"Ge": {"coordination": 4.2, "bond_A": 1.83, "bader_charge_e": 2.5}, "Zr": {"coordination": 6.3, "bond_A": 2.132, "bader_charge_e": 2.69}, "O": {"coordination": 3.0, "bond_A": 2.101, "bader_charge_e": -1.34}}, "mean_anion_shifts_from_fluorite_A": {"tetragonal_along_a": 0.357, "polar_along_c": -0.177, "antipolar_along_c": -0.163}}, "gap_eV": {"r²SCAN+rVV10": 4.48, "HSE06": 5.62}}}, "with the layers changing roles": {"motion": "The spacer layers turn polar as the polar ones turn into spacers. Halfway is the Pbcn structure, or the tetragonal one where the antipolar shift vanishes.", "barrier_meV_per_formula_unit": {"r²SCAN+rVV10": 4.9, "r²SCAN": 3.0, "PBEsol": 8.1, "LDA": 6.2, "HSE06": 5.7}, "polarisation_uC_per_cm2": {"r²SCAN+rVV10": 42.1, "r²SCAN": 39.2, "PBEsol": 44.2, "LDA": 46.4}, "steepest_slope_as_a_field_there_and_back_MV_per_cm": {"r²SCAN+rVV10": [8.6, 9.6], "r²SCAN": [7.4, 7.4], "PBEsol": [7.6, 7.7], "LDA": [10.7, 10.4]}, "reversed_state's_energy_meV_per_formula_unit": {"r²SCAN+rVV10": 0.1, "r²SCAN": 0.1, "PBEsol": 0.0, "LDA": 0.0}, "antipolar_shift_near_halfway_A": {"r²SCAN+rVV10": 0.01, "r²SCAN": 0.0, "PBEsol": 0.01, "LDA": 0.01}, "r²SCAN+rVV10": {"note": "A structure on the way lies below both polar states, so they're only metastable against it.", "anions'_mean_travel_against_the_cations_A": 0.456, "effective_charge_of_an_anion_over_that_travel_e": -1.95, "images": {"charge_switched_uC_per_cm2": [0.0, 4.4, 8.9, 11.5, 19.1, 25.3, 31.6, 43.1, 52.8, 59.8, 65.0, 72.1, 74.9, 79.9, 84.3], "energy_meV_per_formula_unit": [0.0, 1.6, 4.1, 4.5, 0.0, -8.1, -20.2, -27.8, -19.4, -7.2, 1.1, 5.0, 4.4, 1.6, 0.1], "largest_force_left_eV_per_A": 0.08}}, "top": {"r²SCAN+rVV10": {"a_b_c_A": [5.268, 5.068, 5.075], "volume_per_cation_site_A3": 33.87, "by_element": {"Ge": {"coordination": 4.3, "bond_A": 1.837, "bader_charge_e": 2.49}, "Zr": {"coordination": 6.3, "bond_A": 2.13, "bader_charge_e": 2.69}, "O": {"coordination": 3.0, "bond_A": 2.101, "bader_charge_e": -1.34}}, "mean_anion_shifts_from_fluorite_A": {"tetragonal_along_a": 0.349, "polar_along_c": -0.158, "antipolar_along_c": 0.143}}, "gap_eV": {"r²SCAN+rVV10": 4.53, "HSE06": 5.67}}}, "across the cation planes": {"motion": "The threefold oxygens go on through a plane of cations, by the Pbcm structure. That moves charge the opposite way to the other two routes.", "barrier_meV_per_formula_unit": {"r²SCAN+rVV10": 180.3, "r²SCAN": 197.1, "PBEsol": 178.1, "LDA": 173.1, "HSE06": 221.0}, "polarisation_uC_per_cm2": {"r²SCAN+rVV10": 75.9, "r²SCAN": 77.5, "PBEsol": 75.0, "LDA": 74.9}, "steepest_slope_as_a_field_there_and_back_MV_per_cm": {"r²SCAN+rVV10": [16.9, 17.2], "r²SCAN": [17.7, 18.8], "PBEsol": [17.0, 16.9], "LDA": [16.9, 16.7]}, "reversed_state's_energy_meV_per_formula_unit": {"r²SCAN+rVV10": 16.3, "r²SCAN": 18.7, "PBEsol": 15.4, "LDA": 14.3}, "r²SCAN+rVV10": {"anions'_mean_travel_against_the_cations_A": 0.788, "effective_charge_of_an_anion_over_that_travel_e": -2.04, "images": {"charge_switched_uC_per_cm2": [0.0, 8.5, 18.8, 33.6, 53.9, 78.3, 92.7, 111.1, 128.6, 142.1, 151.7], "energy_meV_per_formula_unit": [0.0, 6.7, 31.2, 80.6, 148.2, 180.4, 169.2, 126.4, 64.0, 26.7, 16.3], "largest_force_left_eV_per_A": 0.05}}, "top": {"r²SCAN+rVV10": {"a_b_c_A": [5.27, 4.987, 4.99], "volume_per_cation_site_A3": 32.79, "by_element": {"Ge": {"coordination": 4.8, "bond_A": 1.915, "bader_charge_e": 2.47}, "Zr": {"coordination": 6.0, "bond_A": 2.121, "bader_charge_e": 2.67}, "O": {"coordination": 3.0, "bond_A": 2.092, "bader_charge_e": -1.33}}, "mean_anion_shifts_from_fluorite_A": {"tetragonal_along_a": 0.377, "polar_along_c": 0.627, "antipolar_along_c": 0.611}}, "gap_eV": {"r²SCAN+rVV10": 3.62, "HSE06": 4.67}}}}, "easiest_uniform_route": {"r²SCAN+rVV10": "by the tetragonal structure", "r²SCAN": "by the tetragonal structure or with the layers changing roles (within 2 meV)", "PBEsol": "by the tetragonal structure", "LDA": "by the tetragonal structure", "HSE06": "by the tetragonal structure"}, "lowest_free_path_found": {"search": "PET-MAD relaxed 14 paths, towards 3 reversed states. The one that was kept, by its r²SCAN+rVV10 top, began as the route with the layers changing roles, taken as a moving front. It has 1 high summit in PET-MAD, of which r²SCAN+rVV10 refined 1.", "barrier_meV_per_formula_unit": {"r²SCAN+rVV10": 0.2, "PBEsol": 1.1, "LDA": 1.0}, "PET-MAD": {"deepest_well_on_the_way_under_both_polar_states_meV_per_formula_unit": 35}, "r²SCAN+rVV10": {"barrier_eV_per_cell": 0.01, "barrier_over_the_lowest_uniform_one": 0.1, "rows_of_oxygen_at_the_top": {"under a fifth of the way": 0, "on their way": 0, "over four fifths of the way": 16}}, "top": {"r²SCAN+rVV10": {"a_b_c_A": [5.283, 5.057, 5.076], "volume_per_cation_site_A3": 33.9, "by_element": {"Ge": {"coordination": 4.4, "bond_A": 1.844, "bader_charge_e": 2.5}, "Zr": {"coordination": 6.4, "bond_A": 2.134, "bader_charge_e": 2.69}, "O": {"coordination": 3.1, "bond_A": 2.105, "bader_charge_e": -1.34}}, "mean_anion_shifts_from_fluorite_A": {"tetragonal_along_a": 0.371, "polar_along_c": -0.215, "antipolar_along_c": 0.207}}, "gap_eV": {"r²SCAN+rVV10": 4.42, "HSE06": 5.56}}}, "changes": {"from": "ZrO2 with Ge on 6.25% of the cation sites, stress-free", "the barrier to uniform reversal by the tetragonal structure, in meV per formula unit": {"r²SCAN+rVV10": -17.1, "r²SCAN": -16.2, "PBEsol": -16.4, "LDA": -18.1, "HSE06": -15.2, "methods_agree_on_the_sign": "yes", "note": "The other case's record lists a doubt on this."}, "the barrier to uniform reversal with the layers changing roles, in meV per formula unit": {"r²SCAN+rVV10": -9.5, "PBEsol": -8.3, "HSE06": -9.4, "methods_agree_on_the_sign": "yes among these, but there is no value in r²SCAN", "note": "The other case's record lists a doubt on this."}, "the barrier to uniform reversal across the cation planes, in meV per formula unit": {"r²SCAN+rVV10": 37.0, "r²SCAN": 36.3, "PBEsol": 34.9, "LDA": 38.2, "HSE06": 37.4, "methods_agree_on_the_sign": "yes"}, "the barrier on the lowest free path found, in meV per formula unit": {"r²SCAN+rVV10": -4.6, "PBEsol": -6.6, "LDA": -4.5, "methods_agree_on_the_sign": "yes among these, but there is no value in r²SCAN", "note": "The other case's record lists a doubt on this."}, "the polarisation that reverses by the tetragonal structure, in μC/cm²": {"r²SCAN+rVV10": -1.5, "r²SCAN": -1.4, "PBEsol": -1.1, "LDA": -1.6, "methods_agree_on_the_sign": "yes"}, "the polarisation that reverses across the cation planes, in μC/cm²": {"r²SCAN+rVV10": -1.1, "r²SCAN": -1.5, "PBEsol": -0.8, "LDA": -0.3, "methods_agree_on_the_sign": "too close to tell"}}, "r²SCAN+rVV10_structure_at_the_top_by_the_tetragonal_structure": {"cell_A": [[10.548, 0.0, 0.0], [0.0, 10.128, 0.0], [0.0, 0.0, 10.157]], "fractional_positions": {"Ge": "0.9861 0.9964 0.0228; 0.9861 0.9964 0.5228", "Zr": "0.0095 0.2403 0.2795; 0.0095 0.2403 0.7795; 0.9902 0.5055 0.0262; 0.9902 0.5055 0.5262; 0.0064 0.7523 0.2732; 0.0064 0.7523 0.7732; 0.2642 0.0045 0.2795; 0.2642 0.0045 0.7795; 0.2365 0.2440 0.0349; 0.2365 0.2440 0.5349; 0.2543 0.5063 0.2788; 0.2543 0.5063 0.7788; 0.2387 0.7497 0.0239; 0.2387 0.7497 0.5239; 0.4905 0.0087 0.0271; 0.4905 0.0087 0.5271; 0.5099 0.2491 0.2773; 0.5099 0.2491 0.7773; 0.4858 0.5068 0.0281; 0.4858 0.5068 0.5281; 0.5113 0.7435 0.2776; 0.5113 0.7435 0.7776; 0.7607 0.0046 0.2709; 0.7607 0.0046 0.7709; 0.7398 0.2457 0.0191; 0.7398 0.2457 0.5191; 0.7635 0.5072 0.2774; 0.7635 0.5072 0.7774; 0.7371 0.7433 0.0278; 0.7371 0.7433 0.5278", "O": "0.1546 0.1339 0.1806; 0.0947 0.1050 0.4293; 0.1546 0.1339 0.6806; 0.0947 0.1050 0.9293; 0.0788 0.3617 0.1252; 0.1660 0.3501 0.3728; 0.0788 0.3617 0.6252; 0.1660 0.3501 0.8728; 0.1398 0.6276 0.1517; 0.1043 0.6149 0.3989; 0.1398 0.6276 0.6517; 0.1043 0.6149 0.8989; 0.0764 0.8741 0.1090; 0.1724 0.8470 0.3559; 0.0764 0.8741 0.6090; 0.1724 0.8470 0.8559; 0.3972 0.1386 0.1511; 0.3543 0.1394 0.4033; 0.3972 0.1386 0.6511; 0.3543 0.1394 0.9033; 0.3253 0.4014 0.1188; 0.4173 0.4009 0.3662; 0.3253 0.4014 0.6188; 0.4173 0.4009 0.8662; 0.3903 0.6412 0.1499; 0.3550 0.6386 0.4001; 0.3903 0.6412 0.6499; 0.3550 0.6386 0.9001; 0.3275 0.9027 0.1146; 0.4233 0.8972 0.3684; 0.3275 0.9027 0.6146; 0.4233 0.8972 0.8684; 0.6483 0.1137 0.1446; 0.6049 0.1137 0.3960; 0.6483 0.1137 0.6446; 0.6049 0.1137 0.8960; 0.5750 0.3509 0.1123; 0.6675 0.3577 0.3658; 0.5750 0.3509 0.6123; 0.6675 0.3577 0.8658; 0.6406 0.6111 0.1501; 0.6072 0.6134 0.4007; 0.6406 0.6111 0.6501; 0.6072 0.6134 0.9007; 0.5794 0.8543 0.1176; 0.6741 0.8535 0.3670; 0.5794 0.8543 0.6176; 0.6741 0.8535 0.8670; 0.9080 0.1185 0.1279; 0.8480 0.1540 0.3738; 0.9080 0.1185 0.6279; 0.8480 0.1540 0.8738; 0.8288 0.3893 0.1215; 0.9200 0.4022 0.3687; 0.8288 0.3893 0.6215; 0.9200 0.4022 0.8687; 0.8919 0.6327 0.1487; 0.8585 0.6471 0.3959; 0.8919 0.6327 0.6487; 0.8585 0.6471 0.8959; 0.8353 0.8837 0.1268; 0.9251 0.9114 0.3787; 0.8353 0.8837 0.6268; 0.9251 0.9114 0.8787"}}, "notes_on_the_results": {"doubts": ["In r²SCAN+rVV10 the band by the tetragonal structure passes through a structure 45 meV per formula unit below both polar states. The barrier that is given counts from the start, and the climb out of that structure is larger.", "In r²SCAN+rVV10 the band with the layers changing roles passes through a structure 28 meV per formula unit below both polar states. The barrier that is given counts from the start, and the climb out of that structure is larger.", "In PET-MAD the free path passes through a structure 35 meV per formula unit below both polar states. The barrier that is given counts from the start, and the climb out of that structure is larger.", "The structure found as the free path's top lies no higher than an end of its path in r²SCAN (0.0 meV per formula unit) and HSE06 (-0.3 meV per formula unit), so it's no top there, and isn't given as a barrier."]}, "run_times": ["tighter r²SCAN+rVV10 relaxations of the phases in our DFT code, 4 runs (96 atoms): 55 to 181 s each on 8 vCPUs (AMD EPYC, Intel Xeon).", "one route's r²SCAN+rVV10 relaxations and elastic bands in our DFT code, with starts and steps from PET-MAD, 3 runs (96 atoms): 930 to 1,535 s each on 8 vCPUs (Intel Xeon).", "a search for paths with PET-MAD, and its r²SCAN+rVV10 saddles in our DFT code, 2 runs (96 atoms): 707 to 964 s each on 16 vCPUs (Intel Xeon).", "r²SCAN+rVV10 single points in our DFT code, with a search for lower electronic states and Bader charges (96 atoms): 4,769 s on 8 vCPUs (Intel Xeon).", "the phases, bands and saddle relaxed again in r²SCAN, in our DFT code, with steps from PET-MAD (96 atoms): 1,438 s on 8 vCPUs (AMD EPYC).", "tighter r²SCAN relaxations of the phases in our DFT code (96 atoms): 255 s on 8 vCPUs (AMD EPYC).", "r²SCAN single points in our DFT code, with a search for lower electronic states (96 atoms): 1,120 s on 8 vCPUs (AMD EPYC 9755).", "the phases, bands and saddle relaxed again in PBEsol, in our DFT code, with steps from PET-MAD (96 atoms): 1,269 s on 8 vCPUs (Intel Xeon).", "tighter PBEsol relaxations of the phases in our DFT code (96 atoms): 125 s on 8 vCPUs (AMD EPYC).", "PBEsol single points in our DFT code, with a search for lower electronic states (96 atoms): 118 s on 8 vCPUs (AMD EPYC).", "the phases, bands and saddle relaxed again in LDA, in our DFT code, with steps from PET-MAD (96 atoms): 1,357 s on 8 vCPUs (Intel Xeon).", "tighter LDA relaxations of the phases in our DFT code (96 atoms): 547 s on 8 vCPUs (Intel Xeon).", "LDA single points in our DFT code, with a search for lower electronic states (96 atoms): 240 s on 8 vCPUs (Intel Xeon).", "HSE06 single points in our DFT code, with a search for lower electronic states (96 atoms): 1,297 s on 16 vCPUs (AMD EPYC).", "r²SCAN+rVV10 single points in our DFT code, with a search for lower electronic states and Berry phases (96 atoms): 1,603 s on 8 vCPUs (AMD EPYC).", "r²SCAN single points in our DFT code, with a search for lower electronic states and Berry phases (96 atoms): 3,040 s on 8 vCPUs (Intel Xeon).", "PBEsol single points in our DFT code, with a search for lower electronic states and Berry phases (96 atoms): 380 s on 8 vCPUs (Intel Xeon).", "LDA single points in our DFT code, with a search for lower electronic states and Berry phases (96 atoms): 341 s on 8 vCPUs (Intel Xeon)."]}